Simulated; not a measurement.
{"formula": "MgRhF5", "space_group": "C2/c", "property": "effective masses", "method": {"name": "r²SCAN without spin–orbit coupling or phonons, as the bare bands' conductivity masses, averaged over each edge's carriers at 300 K", "program": "The DFT code and BoltzTraP2 26.3.1"}, "notes": ["A carrier's mass is the harmonic mean over directions.", "The distance to the next band is the least at one k-point, among the states within 0.1 eV of the edge.", "Values are capped at 50 mₑ. A heavier mass is only rough, and the interpolation's noise can make it far too light.", "Coordinates of k are in the reciprocal axes of the conventional cell.", "The remaining notes are on the crystal's structure and ground state.", "In our tests on compounds of Rh, Ir, Pd, Pt or Au with oxygen or a halogen, the gap in r²SCAN was typically 30 to 50% narrower than HSE06's, which may itself be too wide."], "caution": "Some of these results are doubtful; see the notes after them.", "structure": {"cell": {"a": 5.179, "b": 10.076, "c": 7.27, "beta": 108.71}, "sites": [["Mg", "4e", 0, 0.272, 0.25], ["Rh", "4a", 0, 0, 0], ["F", "4e", 0, 0.9174, 0.25], ["F", "8f", 0.1988, 0.1556, 0.1398], ["F", "8f", 0.1746, 0.3868, 0.4612]], "relaxed_in": "r²SCAN", "starting_structure": "a calculated one from the Alexandria database"}, "values": {"electron_mass_mₑ": 2.8, "electron_masses_by_direction_mₑ": {"along c": 1.0, "along b": 12, "normal to the bc plane": 35}, "electron_density_of_states_mass_mₑ": 8.1, "effective_density_of_conduction_states_at_300_K_per_cm3": 5.8e+20, "conduction_bottom_at": "zone-boundary point k = (0, 1, 0)", "distance_to_the_next_conduction_band_eV": 0.86, "hole_mass_mₑ": 5.8, "hole_masses_by_direction_mₑ": {"along c": 2.0, "along b": "over 50", "normal to the bc plane": "over 50"}, "hole_density_of_states_mass_mₑ": 15, "effective_density_of_valence_states_at_300_K_per_cm3": 1.5e+21, "valence_top_at": "zone-boundary point k = (0, 1, 0)", "distance_to_the_next_valence_band_eV": 0.02}, "ground_state": {"method": "r²SCAN", "program": "dft", "energy_above_hull_meV_per_atom": 117, "magnetic_order": "none"}, "notes_on_the_results": {"notes": ["Holes, whose edge lies at the zone-boundary point k = (0, 1, 0): 2.01 mₑ along c, 70 along b and 220 normal to the bc plane, with a harmonic mean of 5.80. Their density-of-states mass, with all bands and valleys, is 15.4 mₑ. At the edge's own wavevector, the next band lies 0.11 eV lower. Among the states within 0.1 eV of the edge, that vertical distance falls to about 0.02 eV.", "The gap of these bands, 1.75 eV, is well under HSE06's with spin–orbit coupling, 3.57, but HSE06 can overstate the gaps of such compounds, so either may be the nearer.", "The remaining notes are on the crystal's structure and ground state.", "The crystal's relaxation moved far from the starting structure.", "Another structure of this formula, one built by analogy with a form of MgCoF₅, in space group C2/c too but with its atoms arranged differently, lies 38 meV per atom below the crystal."], "on_the_method": {"known_error": "We have no test on bands as narrow as its holes', whose masses depend strongly on the functional, and whose real carriers often hop as small polarons."}}, "run_times": {"this_property": ["r²SCAN single point with band energies, 5 runs (14 atoms, 60 k-points): from 5 s (bands at 98 k-points) to 16 s (bands at 320 k-points) on 16 vCPUs (AMD EPYC), summing to 56 s.", "BoltzTraP2, band interpolation and Boltzmann transport (14 atoms, 7 bands, 618 irreducible k-points): 11 s on 4 vCPUs (AMD EPYC).", "Together these used 16 vCPU-minutes."]}}